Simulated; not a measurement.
{"formula": "TiGeO4", "space_group": "Cmmm", "property": "vacancy", "of": {"defect": "Ti vacancy", "charge": 0}, "method": {"name": "r²SCAN supercell, relaxed in a fixed cell", "program": "dft", "known_error": "In 25 pure metals the vacancy's energy was 0.3 eV from the measured one on average and up to 1.1 eV off, and five vacancies other than O's in compounds with a gap were 0.2 to 1.1 eV too low; no alloy or metallic compound was checked, and of magnetic compounds only two oxides, whose O vacancies were 0.3 and 0.9 eV too high."}, "notes": ["Those differ slightly, which adds to the error of any difference between the runs, and can by itself fail a check.", "It is in a supercell of 96 atoms that repeats every 10.7 Å.", "In the compound the chemical potential of Ti is at most its element's, and wherever it is lower, the vacancy costs less by as much.", "Only the neutral defect was calculated, though in a crystal with a gap a charged one may cost less.", "The remaining notes are on the crystal's structure and ground state.", "The gap in r²SCAN is typically 20 to 30% too narrow, by our tests."], "caution": "Some of these results are doubtful; see the notes after them.", "structure": {"cell": {"a": 6.384, "b": 6.42, "c": 2.894}, "sites": [["Ti", "2a", 0, 0, 0], ["Ge", "2c", 0.5, 0, 0.5], ["O", "4h", 0.2002, 0, 0.5], ["O", "4i", 0, 0.3098, 0]], "relaxed_in": "r²SCAN", "starting_structure": "a calculated one, made by putting other elements into a structure from the Materials Project or the Crystallography Open Database and relaxing it with the learned potential PET-OMat"}, "values": {"formation_energy_with_its_atom_put_in_its_element_eV": 14.73, "element_as": "ω-Ti (space group P6/mmm, lower in r²SCAN than its usual form)", "change_of_net_moment_muB": 0.0}, "ground_state": {"method": "r²SCAN", "program": "dft", "energy_above_hull_meV_per_atom": 15, "magnetic_order": "none"}, "notes_on_the_results": {"notes": ["With no atom moved, it would take 17.93 eV in a run without spin, and perhaps far less with spin. In the unrelaxed cell, electrons or holes crowd the bands, for which our own rough estimate has taken 0.27 eV off. Without such corrections, relaxing gains 3.46 eV.", "Relaxing moves the nearest atoms: 6 O by between 0.89 Å inwards and 0.16 Å outwards. That counts only the distance from the site, and the whole move is up to 1.58 Å. The distances that shorten by 0.4 Å or more, to under 3.6 Å, are 2 O–O from 2.77 to 1.44 Å, 2 O–Ti from 3.51 to 3.02 Å, 2 Ge–O from 4.03 to 2.87 Å, 1 O–O from 2.89 to 2.40 Å, 1 O–O from 3.28 to 2.52 Å, 1 O–O from 3.98 to 2.87 Å and 1 more, which may include new bonds.", "The crystal's gap in r²SCAN is 1.71 eV, and the vacancy leaves no level deep in it, and no free electrons or holes. Its filled levels lie up to about 0.2 eV above the valence band.", "A learned potential (PET-OMat) gave DFT its first guess. It also pushed the atoms around this vacancy to look for other minima, and the lowest that it reached in that way led DFT to a higher form. Eight further starting structures for DFT had a new bond or two between the vacancy's anions, or one anion moved into the empty site. One of the second kind gave the lowest form. Also relaxed: the same site from a starting structure with an anion in the empty site, 0.08 eV higher (its largest move is O's 1.70 Å and its shortest new contact is O–O at 1.39 Å); the same site from a starting structure with bonded anions, 0.23 eV higher (its largest move is O's 1.56 Å and its shortest new contact is O–O at 1.37 Å); the same site from a pushed guess, 0.38 eV higher (its largest move is O's 1.73 Å and its shortest new contact is O–O at 1.28 Å); the same site from a starting structure with bonded anions, 0.52 eV higher; the same site from a starting structure with bonded anions, 0.65 eV higher; the same site from its first guess, 0.95 eV higher; the same site from a starting structure with bonded anions, 1.93 eV higher; the same site from a starting structure with bonded anions, 3.97 eV higher."]}, "run_times": {"this_property": ["The learned potential PET-OMat, relaxations of a supercell with a vacancy (95 atoms, 1 defect position): 1.7 min on 16 vCPUs (AMD EPYC).", "r²SCAN relaxation in a fixed cell, 11 runs (8 k-points): from 21 s (95 atoms, 6 steps) to 2.9 min (95 atoms, spin-polarised, 9 steps) on 16 vCPUs (AMD EPYC), summing to 10 min.", "r²SCAN relaxation in a fixed cell, 3 runs (95 atoms, 8 k-points): from 72 s (9 steps) to 7.5 min (spin-polarised, 11 steps) on 4 vCPUs, summing to 10 min.", "r²SCAN relaxation in a fixed cell (95 atoms, 8 k-points, spin-polarised, 9 steps): 7 s on one H100 GPU.", "r²SCAN single point, 5 runs (95 atoms): from 23 s (8 k-points, spin-polarised) to 71 s (3×3×3 k-mesh) on 16 vCPUs, summing to 3.5 min.", "r²SCAN single point, 16 runs (95 atoms, 8 k-points): from 23 s to 4.5 min (spin-polarised) on 4 vCPUs, summing to 30 min.", "r²SCAN single point (95 atoms, 8 k-points, spin-polarised): 5 s on one H100 GPU.", "r²SCAN single point, 2 runs (6 atoms): 4 s (432 k-points) and 5 s (128 k-points) on 4 vCPUs (Intel Xeon).", "r²SCAN single point, 4 runs (95 atoms, 8 k-points, spin-polarised): 9.1 to 33 min each on 4 vCPUs, summing to 74 min.", "Together these used 12 vCPU-hours and 11 s of an H100.", "Its runs, timed or not, include those on the perfect crystal, but not any shared ones behind its element's energy."]}}